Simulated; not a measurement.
{"formula": "IrSbAs", "space_group": "P2_1/c", "property": "spin–orbit splittings at the band edges", "method": {"name": "r²SCAN with spin–orbit coupling", "program": "dft", "known_error": "In our tests on 11 semiconductors with no atom heavier than tellurium, r²SCAN's split-off energies were typically 5% under the measured ones (in Carrier and Wei, arXiv:cond-mat/0403409), while its gaps are usually too narrow, and its spin splittings have had only one test against measurement (Sakano et al., arXiv:1205.3005)."}, "notes": ["The bands, and so the gap, were made self-consistent with spin–orbit coupling, with no atom moved.", "The crystal has an inversion, which with time reversal keeps every level twofold, so no band's spins are split.", "Coordinates of k are in the reciprocal axes of the conventional cell."], "caution": "The crystal's structure or ground state is in some doubt; see the notes after the results.", "structure": {"cell": {"a": 6.383, "b": 6.344, "c": 6.442, "beta": 113.64}, "sites": [["Ir", "4e", 0.2153, 0.008, 0.204], ["Sb", "4e", 0.3459, 0.6276, 0.1301], ["As", "4e", 0.1524, 0.136, 0.8226]], "relaxed_in": "r²SCAN", "starting_structure": "a calculated one from the Alexandria database"}, "values": {"r²SCAN_gap_without_the_coupling_eV": 0.96, "r²SCAN_gap_with_the_coupling_eV": 0.89, "valence_top_at": "near k = (0.58, 0, −0.29)", "conduction_bottom_at": "zone-boundary point k = (0.5, 0.5, −0.5)", "valence_spin_splitting_meV": 0, "valence_spin_splitting_coefficient_α_eV_Å": 0, "conduction_spin_splitting_meV": 0, "conduction_spin_splitting_coefficient_α_eV_Å": 0}, "measured": ["Measured on IrAsSb (phase not stated): band gap 0.4 eV (ceramic, thermal gap, approximate, from data up to 800 K, resistivity vs temperature).", "Measured on IrAsSb (phase not stated): band gap 0.4 eV (ceramic, approximate thermal gap, sintered sample, data up to 800 K, resistivity versus temperature)."], "ground_state": {"method": "r²SCAN", "program": "dft", "energy_above_hull_meV_per_atom": 0, "magnetic_order": "none"}, "notes_on_the_results": {"notes": ["Without the coupling, neither edge is a threefold level that lies clear of the other bands, so no split-off energy is given.", "The remaining notes are on the crystal's structure and ground state.", "Without spin–orbit coupling, a narrow gap in r²SCAN of a compound of Sb, Te, Hg or Tl can be too wide as well as too narrow."]}, "run_times": {"this_property": ["r²SCAN+SOC single point with band energies (12 atoms, 72 k-points, with a search for the band edges over many further k-points): 25 s on 16 vCPUs (AMD EPYC)."]}}